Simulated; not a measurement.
{"formula": "Ta2Ru3Zn", "space_group": "P4/mmm", "property": "relaxed structure and formation energy", "method": {"name": "r²SCAN", "program": "dft", "known_error": "On alloys and other crystals with few anions or none in our tests, it missed measured formation enthalpies by 0.05 eV per atom and volumes by 1.5% on average. Its competing phases and elements may have used any of our builds. Put on one zero, their energies agreed within 0.13 meV per atom in nine of ten, but about one magnetic run in fifty ended in another state."}, "notes": ["A learned potential took the relaxation's first steps, and DFT finished it. No distortion of lower symmetry was looked for, except any that an order of spins or orbitals brings, so the crystal may be unstable against one.", "The values with spin–orbit coupling rest on a further run, with no atom moved. All the others leave it out.", "The hull is built from a list of measured and predicted phases of these elements, in the same method. Most of those were relaxed by a learned potential and then loosely by DFT, which in a few left the potential's cell as it was.", "In our tests the cohesive energies of 22 transition metals missed by 0.4 eV per atom on average, and a compound carries its elements' errors in proportion.", "The states at the Fermi level are averaged over about 0.1 eV.", "A label such as Ru1 counts that element's sites, in the structure's order.", "The formation energy is relative to bcc Ta, hcp Ru and hcp Zn.", "Our list of phases has no other structure of this formula, so none was compared."], "structure": {"cell": {"a": 3.148, "c": 9.09}, "sites": [["Ta", "2g", 0, 0, 0.1808], ["Ru", "1c", 0.5, 0.5, 0], ["Ru", "2h", 0.5, 0.5, 0.3337], ["Zn", "1b", 0, 0, 0.5]], "relaxed_in": "r²SCAN", "before_relaxation": {"source": "a calculated one from the Alexandria database", "space_group": "P4/mmm", "cell": {"a": 3.168, "c": 9.173}, "sites": [["Ta", "2g", 0, 0, 0.179], ["Ru", "1c", 0.5, 0.5, 0], ["Ru", "2h", 0.5, 0.5, 0.3339], ["Zn", "1b", 0, 0, 0.5]]}}, "values": {"formation_energy_eV_per_atom": -0.466, "energy_above_hull_meV_per_atom": 0, "cohesive_energy_eV_per_atom": 6.51, "band_gap_eV": 0.0, "states_at_fermi_level_per_eV_per_atom": 0.27, "unenhanced_sommerfeld_coefficient_mJ_per_K2_per_mol_of_atoms": 0.65, "density_g_per_cm3": 13.47, "volume_Å3_per_atom": 15.01, "magnetic_order": "none", "formation_energy_with_spin_orbit_eV_per_atom": -0.472, "band_gap_with_spin_orbit_eV": 0.0, "states_at_fermi_level_with_spin_orbit_per_eV_per_atom": 0.28, "dimensions_of_bonding": 3, "is_polar": false, "nearest_neighbours_Å": {"Ta–Ru": 2.62, "Ru–Zn": 2.69}, "neighbours": {"Ta": "8 Ru (4 at 2.62 and 4 at 2.77 Å), 1 Zn at 2.90 Å and 5 Ta (4 at 3.15 and 1 at 3.29 Å)", "Ru1": "8 Ta at 2.77 Å and 6 Ru (2 at 3.03 and 4 at 3.15 Å)", "Ru2": "4 Ta at 2.62 Å, 4 Zn at 2.69 Å and 6 Ru (1 at 3.02, 1 at 3.03 and 4 at 3.15 Å)", "Zn": "8 Ru at 2.69 Å, 2 Ta at 2.90 Å and 4 Zn at 3.15 Å"}, "lowest_mixture_of_other_formulas": [{"formula": "Ta3Ru4Zn", "space_group": "P4/mmm", "share_of_atoms": 0.667, "formation_energy_eV_per_atom": -0.464, "structure_is_by_analogy": true}, {"formula": "TaRu2Zn", "space_group": "Fm-3m", "share_of_atoms": 0.333, "formation_energy_eV_per_atom": -0.4, "structure_is_from": "the Materials Project"}], "energy_above_that_mixture_meV_per_atom": -23}, "notes_on_the_results": {"notes": ["The relaxed crystal is itself among the listed phases, one from Alexandria.", "No lower state came from starting with parallel or opposed spins.", "It has no gap, as the valence and conduction bands overlap, by at least 0.61 eV.", "With spin–orbit coupling it has no gap, as the valence and conduction bands overlap by at least 0.58 eV. Without it there is none, as they overlap by at least 0.61 eV. The two overlaps come from different k-points, so a change in them needn't all be the coupling's."]}, "run_times": {"relaxation_and_ground_state": ["The learned potential PET-MAD, first guess at the structure, which DFT may not use (6 atoms): 12 s on 4 vCPUs (AMD EPYC).", "r²SCAN single point, 12 runs: from 6 s (6 atoms, 384 k-points, light settings) to 28 s (12 atoms, 200 k-points, spin-polarised, light settings) on 4 vCPUs (AMD EPYC), summing to 2.3 min.", "r²SCAN relaxation (6 atoms, 392 k-points, 6 steps): 13 s on 4 vCPUs (AMD EPYC).", "r²SCAN single point with band energies, 3 runs (6 atoms, 486 k-points): from 7 s (bands at 38 k-points) to 11 s (bands at 234 k-points) on 4 vCPUs (AMD EPYC), summing to 27 s.", "r²SCAN single point with band energies (6 atoms, 486 k-points, bands at 695 k-points): 10 s on 16 vCPUs (AMD EPYC).", "r²SCAN single point with density of states (6 atoms, 200 k-points, 1,600-point k-mesh for the density of states): 12 s on 4 vCPUs (AMD EPYC).", "r²SCAN+SOC single point with density of states (6 atoms, 200 k-points, 1,600-point k-mesh for the density of states): 11 s on 16 vCPUs (AMD EPYC).", "r²SCAN+SOC single point with band energies (6 atoms, 200 k-points, bands at 13 k-points): 13 s on 4 vCPUs (AMD EPYC).", "Together these used 20 vCPU-minutes."]}}